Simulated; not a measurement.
{"molecule": "TiCp(NH2)2", "what": "The cross section and rate for the ionisation of diamido(cyclopentadienyl)titanium by electrons, with its polarisability, in the gas", "formula": "C5H9N2Ti", "ligands": {"Cp": "cyclopentadienyl", "NH2": "amido"}, "about": "Each species is calculated as one molecule in vacuum, in its lowest form found. Molecules are chosen to fill series, and some have never been made.", "series": ["The ions of MCp(NH2)2, in the gas", "The ions of Ti(NH2)2X, in the gas", "The ions of TiCpX2, in the gas", "The ions of TiCp(NH2)ₙ, in the gas"], "method": {"structure": "The lowest form found of the neutral, a doublet, from starts that the learned potential OrbMol-v2 proposed. It was relaxed in ωB97X-D3(BJ), in PySCF.", "cross_section": "The binary-encounter-Bethe (BEB) model of Kim and Rudd (Phys. Rev. A 50, 3954), a formula with no fitted constant, on the binding and kinetic energies of Hartree–Fock orbitals from PySCF 2.15.1. Those are in def2-TZVP. The level with the largest share (96%) of the orbital that ωB97X-D3(BJ)'s ion lacks is moved to ωB97M-V's vertical ionisation energy, as is any that lies above that, and the others keep Hartree–Fock's energies, which are often too deep. The rates depend strongly on those levels, so they're rougher than the peak. It's the total over all the ions that a collision gives, but leaves out excitation followed by autoionisation. Orbitals of like energies are listed together. Atoms beyond Ne have that basis uncontracted, and SBKJC core potentials, after Huo and Kim (Chem. Phys. Lett. 319, 576). Ionisation from those cores is left out.", "on_G₀W₀'s_levels": "The same sum, on ωB97X-D3(BJ)'s orbitals in that basis, with their binding energies from PySCF's G₀W₀ (density-fitted, by analytic continuation), and with no level moved. Each estimates a band of the photoelectron spectrum, without spin–orbit coupling, though beyond about 20 eV a real band often breaks up into satellites. Levels that DFT puts deeper than 40 eV only keep DFT's energies, and are marked so. A level's make-up is Löwdin's, in the free atoms' orbitals. Each spin has levels of its own, which only roughly stand for the ion's multiplets.", "dipole_and_polarisability": "ωB97M-V without its VV10 term, in PySCF, with all electrons in x2c-TZVPPall and diffuse functions. The polarisability is the electronic part alone, from the dipole in small static fields."}, "checks_against_measurements": ["On 1 measured peak cross section of a transition metal's compound, BEB on Hartree–Fock's levels is off by 0.30 Å² (2.0%), but that is too few to judge. BEB on G₀W₀'s levels is off by 9.7%.", "The rates, and the cross sections away from the peak, aren't checked.", "On 23 measured first photoelectron bands of transition metals' compounds (mostly closed shells), G₀W₀ is off by a mean of 0.25 eV (2.6%) and at most 0.7 eV, which passes the limit of 5% that was set beforehand. Their deeper levels aren't checked.", "On 16 measured polarisabilities (of hydrides, halides, three metallocenes and OsO4), ωB97M-V is off by a mean of 0.31 Å³ (3.6%), which passes the limit of 6% that was set beforehand, as do its trends. It had no case like this one, so this counts as unchecked."], "vertical_ionisation_energy_eV": {"ωB97M-V": 6.46, "PBE0-D3(BJ)": 6.33, "r²SCAN-D4": 6.12, "B2GP-PLYP-D3(BJ)": 6.07, "CCSD(T)": 6.2}, "Hartree–Fock_orbitals_[binding_eV,kinetic_eV,electrons]": [[9.2, 31.4, 4], [10.1, 38.3, 4], [10.7, 97.3, 1, "moved to the ionisation energy"], [13.6, 41.7, 2], [13.6, 47.5, 2], [14.4, 36.7, 4], [15.1, 29.4, 1], [15.2, 33.9, 5], [16.6, 34.7, 4], [19.4, 26.1, 2], [20.2, 35.7, 4], [26.3, 41.4, 4], [29.1, 50.3, 4], [32.0, 38.6, 2], [47.9, 65.3, 2], [49.7, 65.2, 2], [51.1, 65.6, 2], [78.8, 37.2, 1], [80.7, 37.2, 1], [305.7, 435.9, 10], [421.7, 601.9, 4]], "BEB_cross_section_Å²": {"8 eV": 0.121, "10 eV": 0.537, "12 eV": 1.78, "15 eV": 3.68, "20 eV": 7.69, "30 eV": 13.6, "50 eV": 18.5, "70 eV": 19.7, "100 eV": 19.2, "200 eV": 15.5, "500 eV": 9.17, "1000 eV": 5.59}, "its_peak": {"eV": 76, "Å²": 19.7}, "BEB_rate_coefficient_for_Maxwellian_electrons_m³_per_s": {"kT = 2 eV": {"value": 9.2e-16, "with_the_methods'_highest_and_lowest_ionisation_energies": [9.2e-16, 1e-15]}, "kT = 3 eV": {"value": 5.7e-15, "with_the_methods'_highest_and_lowest_ionisation_energies": [5.7e-15, 5.9e-15]}, "kT = 5 eV": {"value": 3.1e-14, "with_the_methods'_highest_and_lowest_ionisation_energies": [3.1e-14, 3.1e-14]}, "kT = 10 eV": {"value": 1.4e-13, "with_the_methods'_highest_and_lowest_ionisation_energies": [1.4e-13, 1.4e-13]}}, "on_G₀W₀'s_levels": {"G₀W₀_levels_[binding_eV,kinetic_eV,electrons,make-up]": [[6.5, 92.8, 1, "86% Ti 3d"], [9.0, 33.8, 4, "85% C 2p"], [9.2, 41.6, 4, "83% N 2p"], [12.2, 45.3, 1, "60% N 2p"], [12.2, 49.4, 3, "64% N 2p"], [13.1, 37.2, 4, "78% C 2p"], [13.5, 28.6, 2, "76% C 2p"], [13.8, 35.4, 4, "69% C 2p, 27% H 1s"], [15.6, 35.7, 4, "63% N 2p, 32% H 1s"], [17.5, 26.4, 2, "56% C 2p, 30% H 1s"], [18.0, 36.5, 4, "48% C 2p, 25% C 2s"], [22.5, 42.2, 4, "55% C 2s, 29% C 2p"], [25.2, 51.1, 4, "62% N 2s, 30% H 1s"], [26.9, 39.4, 2, "62% C 2s, 24% C 2p"], [42.1, 64.6, 2, "98% Ti 3p", "DFT's"], [43.3, 64.7, 4, "97% Ti 3p", "DFT's"], [68.2, 36.8, 2, "96% Ti 3s", "DFT's"], [279.7, 435.4, 10, "99% C 1s", "DFT's"], [390.8, 601.4, 4, "100% N 1s", "DFT's"]], "BEB_cross_section_Å²": {"8 eV": 0.115, "10 eV": 0.829, "12 eV": 2.2, "15 eV": 4.81, "20 eV": 9.54, "30 eV": 16.1, "50 eV": 21.4, "70 eV": 22.5, "100 eV": 21.8, "200 eV": 17.3, "500 eV": 10.2, "1000 eV": 6.2}, "its_peak": {"eV": 73, "Å²": 22.5}, "BEB_rate_coefficient_for_Maxwellian_electrons_m³_per_s": {"kT = 2 eV": 1.2e-15, "kT = 3 eV": 7.1e-15, "kT = 5 eV": 3.8e-14, "kT = 10 eV": 1.7e-13}, "agreement": "Its first level, at 6.55 eV, is 1% above ωB97M-V's vertical ionisation energy. Its peak is 14% above that on Hartree–Fock's levels, and its rate at kT = 3 eV is 26% above theirs."}, "in_ωB97M-V": {"dipole_moment_D": 0.44, "mean_polarisability_Å³": 15.6}, "atoms_in_ωB97X-D3(BJ)_Å": "Ti 0.000 0.000 0.000; C -1.497 1.667 -0.739; C -1.038 2.036 0.553; C -1.493 1.064 1.482; C -2.246 0.100 0.763; C -2.248 0.471 -0.605; H -1.305 2.206 -1.667; H -0.415 2.899 0.787; H -1.300 1.059 2.555; H -2.712 -0.790 1.186; H -2.713 -0.084 -1.419; N 1.754 0.776 0.140; H 2.057 1.719 0.339; H 2.579 0.202 -0.002; N -0.089 -1.867 -0.446; H 0.758 -2.406 -0.596; H -0.881 -2.481 -0.573", "run_times": ["ωB97X-D3(BJ) relaxations of a neutral species, with its vibrations, and its single points in four functionals and with spin–orbit coupling, and its ions at that structure, its Hartree–Fock orbitals and its dipole in small fields, in PySCF (17 atoms): 1,742 s on 8 vCPUs (AMD EPYC).", "ωB97X-D3(BJ) single points of a neutral and its cation, with the neutral's Hartree–Fock orbitals and G0W0 levels, in PySCF (17 atoms): 241 s on 8 vCPUs (Intel Xeon)."]}